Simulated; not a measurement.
{"formula": "Gd6Zn23", "space_group": "Fm-3m", "property": "orbital make-up of the electronic states", "method": {"name": "r²SCAN, with Löwdin's projections of the states", "program": "our DFT code", "known_error": "In our tests on 61 crystals, our DFT code and VASP agreed within 0.05 eV on a centre and 1 point on a share nine times in ten, but another choice of orbitals often changes a share by 10 to 60% of itself, and typically moves a centre by 0.1 eV, or by 0.3 for an early metal's d and 0.7 for a metal's p."}, "notes": ["Our DFT code projects the states on free atoms' orbitals, made orthogonal by Löwdin's method, and our own script averages over energy, so counts and shares are approximate.", "A shell's centre is the mean energy of the middle 80% of its filled states, over all its element's atoms, and its marks are the means around their 10% and 90% points. Its count includes its share of the bonds, so a formally empty shell has one too.", "In our tests against measurement (in arXiv:1505.05245 and arXiv:2007.11150), r²SCAN put the d states of Zn and Cd 1.6 to 3.2 eV too high.", "r²SCAN puts Gd's filled 4f states about 3 eV too high, and its empty ones too low.", "Energies are from the Fermi level, and states are counted down to −12 eV, or −17 for Gd 5d and Zn 3d. A shell may have gaps between its marks, so its centre is a mean and needn't be a level. Weight in a distant band can pull a mark far out, and the centre too.", "Densities of states are of both spins, and are converged to about 5%, except beside narrow peaks and in dips. Those at the Fermi level are averaged over about 0.1 eV, so beside a steep edge they take in its tail.", "The d shell of Gd is wide enough to take in part of the neighbours' states, so its weight in the filled states and at the Fermi level can be too high.", "These states are calculated without spin–orbit coupling, which would split Gd 4f.", "The remaining notes are on the crystal's structure and ground state.", "r²SCAN can choose the wrong magnetic order in a metal."], "caution": "Some of these results are doubtful; see the notes after them.", "values": {"filled_shells": {"Gd 5d": {"electrons_per_atom": 2.9, "centre_eV": -1.98, "lower_mark_eV": -6.2, "upper_mark_eV": -0.3}, "Gd 4f": {"electrons_per_atom": 7.0, "centre_eV": -5.39, "lower_mark_eV": -5.4, "upper_mark_eV": -5.3}, "Zn 3d": {"electrons_per_atom": 10.0, "centre_eV": -7.6, "lower_mark_eV": -8.2, "upper_mark_eV": -7.1}}, "states_at_the_fermi_level_per_eV_per_atom": 0.37, "mean_states_per_eV_per_atom_in_ranges_from_the_fermi_level": {"−1.5 to 0 eV": 0.44, "−0.3 to 0 eV": 0.41, "0 to 0.3 eV": 0.27, "0 to 1.5 eV": 0.43}, "shares_at_the_fermi_level_percent": {"Gd 5d": 51, "Gd 4f": 2, "Zn 3d": 2, "the rest": 45}, "states_at_the_fermi_level_per_eV_per_atom_of_its_element": {"Gd 5d": 0.91, "Gd 4f": 0.041, "Zn 3d": 0.009}}, "structure": {"cell": {"a": 12.625}, "sites": [["Gd", "24e", 0.2912, 0, 0], ["Zn", "4a", 0, 0, 0], ["Zn", "24d", 0, 0.25, 0.25], ["Zn", "32f", 0.1239, 0.1239, 0.1239], ["Zn", "32f", 0.3269, 0.3269, 0.3269]], "relaxed_in": "r²SCAN", "starting_structure": "a calculated one from the Materials Project"}, "ground_state": {"method": "r²SCAN", "program": "our DFT code", "energy_above_hull_meV_per_atom": 20, "magnetic_order": "antiferromagnetic"}, "notes_on_the_results": {"notes": ["Within 1.5 eV of the Fermi level the density of states, per eV and atom and averaged over about 0.1 eV, is highest (1.20) at the upper end of that range. Within 1.5 eV of the Fermi level it is lowest (0.23) at +0.55 eV.", "The rest of the states lies in shells that aren't named, such as most elements' outer s, or in no orbital, as between the atoms. At the Fermi level it is so large that the named shells are a poor description. Most metals' empty p shells aren't projected on, so their neighbours' counts and shares take in part of that weight.", "The remaining notes are on the crystal's structure and ground state.", "In its magnetic order, a distortion strains the crystal by up to 0.2% and shifts atoms by up to 0.02 Å, which is averaged out in the structure that is given."]}, "run_times": {"this_property": ["Our DFT code, r²SCAN single point with density of states (29 atoms, 5×5×5 k-mesh, 9×9×9 k-mesh for the density of states, spin-polarised): 7.9 min on 16 vCPUs (Intel Xeon)."]}}